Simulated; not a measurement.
{"formula": "K3Ce(PO4)2", "space_group": "P2_1/m", "property": "band gap", "method": {"name": "HSE06, without phonons or spin–orbit coupling", "program": "dft", "known_error": "We have no test on such magnets, and in our tests on 44 magnetic insulators of 3d metals HSE06 missed the measured gap by 0.7 eV on average."}, "notes": ["The least direct gap is taken within one spin.", "Coordinates of k are in the reciprocal axes of the conventional cell.", "The remaining notes are on the crystal's structure and ground state.", "r²SCAN+U can choose the wrong magnetic order, or give one to a crystal that really has none."], "caution": "The crystal's structure or ground state is in some doubt; see the notes after the results.", "structure": {"cell": {"a": 7.457, "b": 5.662, "c": 9.615, "beta": 90.85}, "sites": [["K", "2e", 0.0089, 0.25, 0.1907], ["K", "2e", 0.3, 0.25, 0.9165], ["K", "2e", 0.8615, 0.25, 0.5939], ["Ce", "2e", 0.5086, 0.25, 0.2912], ["P", "2e", 0.3006, 0.25, 0.5743], ["P", "2e", 0.7382, 0.25, 0.9145], ["O", "2e", 0.2148, 0.25, 0.4268], ["O", "2e", 0.5059, 0.25, 0.5572], ["O", "2e", 0.6809, 0.25, 0.0687], ["O", "2e", 0.9415, 0.25, 0.901], ["O", "4f", 0.2423, 0.0271, 0.6546], ["O", "4f", 0.3414, 0.5275, 0.1578]], "relaxed_in": "r²SCAN+U (U = 1 eV on Ce)", "starting_structure": "a measured one from the Crystallography Open Database"}, "values": {"band_gap_eV": 4.83, "gap_type": "indirect", "valence_top_at": "zone-boundary point k = (0, 0.5, 0)", "conduction_bottom_at": "zone-boundary point k = (0.5, 0, 0)", "least_direct_gap_eV": 4.86, "least_direct_gap_at": "zone-boundary point k = (0.5, 0, 0)", "sizes_of_the_largest_moments_within_atomic_spheres_μB": {"Ce": 0.94}}, "ground_state": {"method": "r²SCAN+U", "program": "dft", "energy_above_hull_meV_per_atom": 0, "band_gap_eV": 2.1, "magnetic_order": "ferromagnetic", "kind_of_order_is_decided_in_this_method": false}, "notes_on_the_results": {"notes": ["Both edges belong to the majority spin.", "The remaining notes are on the crystal's structure and ground state.", "The magnetic order is undecided, since the lowest states are too close to rank with confidence."]}, "run_times": {"this_property": ["HSE06 single point with band energies, with its SCF unconverged (28 atoms, 18 k-points, bands at 8 k-points, spin-polarised): 3.2 min on 16 vCPUs (AMD EPYC).", "HSE06 single point with band energies (28 atoms, 18 k-points, bands at 8 k-points, spin-polarised): 7.7 min on 16 vCPUs (AMD EPYC).", "Together these used 2.9 vCPU-hours."]}}